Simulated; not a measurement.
{"molecule": "CH3CHFCH3", "what": "The cross section and rate for the ionisation of 2-fluoropropane by electrons, with its polarisability, in the gas", "formula": "C3H7F", "smiles": "CC(F)C", "about": "Each species is calculated as one molecule in vacuum, in its lowest form found. Molecules are chosen to fill series, and some have never been made.", "series": ["The ions of fluoropropanes, in the gas"], "method": {"structure": "The lowest form found of the neutral, a singlet, from starts that the learned potential OrbMol-v2 proposed. It was relaxed in ωB97X-D3(BJ), in PySCF.", "cross_section": "The binary-encounter-Bethe (BEB) model of Kim and Rudd (Phys. Rev. A 50, 3954), a formula with no fitted constant, on the binding and kinetic energies of Hartree–Fock orbitals from PySCF 2.15.1. Those are in def2-TZVP. The level with the largest share (95%) of the orbital that ωB97X-D3(BJ)'s ion lacks is moved to ωB97M-V's vertical ionisation energy, as is any that lies above that, and the others keep Hartree–Fock's energies, which are often too deep. The rates depend strongly on those levels, so they're rougher than the peak. It's the total over all the ions that a collision gives, but leaves out excitation followed by autoionisation. Orbitals of like energies are listed together.", "on_G₀W₀'s_levels": "The same sum, on ωB97X-D3(BJ)'s orbitals in that basis, with their binding energies from PySCF's G₀W₀ (density-fitted, by analytic continuation), and with no level moved. Each estimates a band of the photoelectron spectrum, without spin–orbit coupling, though beyond about 20 eV a real band often breaks up into satellites. Levels that DFT puts deeper than 40 eV only keep DFT's energies, and are marked so. A level's make-up is Löwdin's, in the free atoms' orbitals.", "dipole_and_polarisability": "ωB97M-V without its VV10 term, in PySCF, with all electrons in x2c-TZVPPall and diffuse functions. The polarisability is the electronic part alone, from the dipole in small static fields."}, "checks_against_measurements": ["On 13 measured peak cross sections of main-group molecules (etchants, CO2 and halides of Si, Ga, Ge and Sn), BEB on Hartree–Fock's levels is off by a mean of 1.54 Å² (20.6%), and it misses the limits that were set beforehand (20% in values, 50% in their differences, and 85% of those with the right sign). Its mean signed error is -9.8%, and its largest is 3.71 Å². Its differences between related molecules are 38% off, and 10 of the 11 that are clearly not zero have the right sign. On those 13, BEB on G₀W₀'s levels is off by 22.7%, and misses the limits too. On 7 more (alcohols, oxides of nitrogen and C2H2), which are too few to judge, the two are off by 12.5% and 20.6%, or 16.1% and 19.5% with a rough value for SiMe4.", "The rates, and the cross sections away from the peak, aren't checked.", "On 240 measured photoelectron bands up to 20 eV, of 50 small closed-shell molecules with no metal (matched in order), G₀W₀ is off by a mean of 0.24 eV (1.6%) and at most 1.0 eV, which passes the limit of 3% that was set beforehand. On 58 measured first bands of closed shells, many with heavy atoms, G₀W₀ is off by a mean of 0.15 eV (1.3%) and at most 0.5 eV, which passes the limit of 3% that was set beforehand. Radicals' aren't checked.", "On 16 measured polarisabilities (of hydrides, halides, three metallocenes and OsO4), ωB97M-V is off by a mean of 0.31 Å³ (3.6%), which passes the limit of 6% that was set beforehand, as do its trends. Its mean signed error is -2.2%, and its largest is 0.93 Å³. Its differences between related molecules are 11% off, and 23 of the 23 that are clearly not zero have the right sign."], "doubts": ["Some of these results are doubtful; see the notes after them."], "vertical_ionisation_energy_eV": {"ωB97M-V": 11.81, "PBE0-D3(BJ)": 11.6, "r²SCAN-D4": 11.33, "B2GP-PLYP-D3(BJ)": 11.91, "CCSD(T)": 12.17}, "Hartree–Fock_orbitals_[binding_eV,kinetic_eV,electrons]": [[13.2, 40.5, 2, "moved to the ionisation energy"], [13.3, 44.6, 2], [14.7, 36.4, 2], [15.0, 37.8, 2], [15.1, 30.5, 2], [16.0, 47.9, 2], [17.7, 52.7, 2], [18.1, 65.4, 2], [19.1, 52.6, 2], [22.3, 46.6, 2], [25.9, 35.7, 2], [29.0, 41.0, 2], [42.7, 100.0, 2], [306.2, 435.9, 6], [714.6, 1013.4, 2]], "BEB_cross_section_Å²": {"12 eV": 0.0143, "15 eV": 0.364, "20 eV": 1.94, "30 eV": 4.77, "50 eV": 7.53, "70 eV": 8.37, "100 eV": 8.46, "200 eV": 7.06, "500 eV": 4.3, "1000 eV": 2.64}, "its_peak": {"eV": 87, "Å²": 8.51}, "BEB_rate_coefficient_for_Maxwellian_electrons_m³_per_s": {"kT = 2 eV": {"value": 6.1e-17, "with_the_methods'_highest_and_lowest_ionisation_energies": [5.5e-17, 7.2e-17]}, "kT = 3 eV": {"value": 7.5e-16, "with_the_methods'_highest_and_lowest_ionisation_energies": [7.1e-16, 8.3e-16]}, "kT = 5 eV": {"value": 6.8e-15, "with_the_methods'_highest_and_lowest_ionisation_energies": [6.6e-15, 7.2e-15]}, "kT = 10 eV": {"value": 4.6e-14, "with_the_methods'_highest_and_lowest_ionisation_energies": [4.5e-14, 4.7e-14]}}, "on_G₀W₀'s_levels": {"G₀W₀_levels_[binding_eV,kinetic_eV,electrons,make-up]": [[12.3, 52.8, 2, "36% C 2p, 33% F 2p"], [12.3, 59.1, 2, "50% C 2p, 37% F 2p"], [13.8, 40.6, 2, "46% C 2p, 33% H 1s"], [14.2, 45.0, 2, "40% C 2p, 30% H 1s"], [14.4, 29.1, 2, "59% C 2p, 36% H 1s"], [14.7, 49.7, 2, "39% C 2p, 37% F 2p"], [16.2, 50.6, 2, "45% C 2p, 39% F 2p"], [16.4, 43.3, 2, "53% C 2p, 23% F 2p"], [17.5, 46.0, 2, "44% C 2p, 34% F 2p"], [20.3, 47.0, 2, "27% C 2s, 26% H 1s"], [23.1, 36.5, 2, "48% C 2s, 32% H 1s"], [25.5, 42.4, 2, "58% C 2s, 22% H 1s"], [36.9, 99.2, 2, "79% F 2s"], [280.1, 435.5, 6, "99% C 1s", "DFT's"], [672.9, 1012.8, 2, "100% F 1s", "DFT's"]], "BEB_cross_section_Å²": {"15 eV": 0.464, "20 eV": 2.3, "30 eV": 5.44, "50 eV": 8.36, "70 eV": 9.23, "100 eV": 9.28, "200 eV": 7.7, "500 eV": 4.67, "1000 eV": 2.87}, "its_peak": {"eV": 85, "Å²": 9.35}, "BEB_rate_coefficient_for_Maxwellian_electrons_m³_per_s": {"kT = 2 eV": 7e-17, "kT = 3 eV": 8.7e-16, "kT = 5 eV": 7.9e-15, "kT = 10 eV": 5.2e-14}, "agreement": "Its first level, at 12.30 eV, is 4% above ωB97M-V's vertical ionisation energy. Its peak is 10% above that on Hartree–Fock's levels, and its rate at kT = 3 eV is 16% above theirs."}, "in_ωB97M-V": {"dipole_moment_D": 1.99, "mean_polarisability_Å³": 6.13}, "atoms_in_ωB97X-D3(BJ)_Å": "C 0.000 0.000 0.000; C 1.272 0.068 0.820; F 1.272 1.280 1.528; C 2.536 0.007 -0.012; H -0.876 0.099 0.644; H -0.059 -0.958 -0.523; H -0.015 0.803 -0.741; H 1.278 -0.722 1.579; H 2.596 -0.950 -0.536; H 2.539 0.811 -0.753; H 3.417 0.112 0.623", "notes_on_the_results": {"doubts": ["ωB97M-V is 0.36 eV from CCSD(T) for the vertical ionisation energy, so the main value is unsure."]}, "run_times": ["ωB97X-D3(BJ) relaxations of a neutral species, with its vibrations, and its single points in four functionals and with spin–orbit coupling, and its ions at that structure, its Hartree–Fock orbitals and its dipole in small fields, in PySCF (11 atoms): 435 s on 4 vCPUs (AMD EPYC).", "ωB97X-D3(BJ) single points of a neutral and its cation, with the neutral's Hartree–Fock orbitals and G0W0 levels, in PySCF (11 atoms): 24 s on 4 vCPUs (AMD EPYC)."]}